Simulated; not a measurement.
{"property": "binding energies and charge levels of a defect pair", "host": "polar orthorhombic HfO₂", "formula": "HfO2", "space_group": "Pca2_1", "defect": "Al on a site of Hf next to La on a site of Hf", "symbol": "Al_Hf–La_Hf", "method": "The defects' values and the gaps are calculated by DFT, and not measured. The main ones are the hybrid HSE06's, with PBE0's and r²SCAN's beside them where those were obtained. The program is the DFT code, a plane-wave PAW code, at 420 eV, with one mean-value k-point in each supercell. In every functional the cell is held at r²SCAN's lattice, and the host's sites and the distances between them are r²SCAN's. At each charge r²SCAN relaxed many starts in the small cell (sites, bonds made or broken, spins and random moves), and the best of those in the main cell. HSE06 then relaxed the best few at the charges that might be stable, with further starts where a carrier might settle on one atom. PBE0, whose gap is wider, relaxed HSE06's lowest states again. Charged cells have Kumagai and Oba's correction (Phys. Rev. B 89, 195205), by our own code, with the static permittivity. Band edges are the perfect crystal's in the same functional, a hybrid's from a coarse mesh plus r²SCAN's change to a fine one, and they aren't shifted to the measured gap. As a check of the size, r²SCAN's lowest structures were relaxed again in the large cell. There is no spin–orbit coupling, dispersion term or vibrational energy. Each run's spin is collinear and fixed. Open shells with no net spin were tried only on dangling bonds in a covalent crystal, or where some moments had turned over by themselves. Holes on separate anions were mostly tried only with parallel spins, so their net spin is undecided.", "known_error": "Against 60 measured levels of pairs, most of them in Si and none a deep one in an oxide, this method's HSE06 missed by 0.09 eV on average and by at most 0.42, so close levels or spins may be in the wrong order, and 14 of the 60 came out metastable or at or beyond a band's edge. Against 18 measured binding energies HSE06 missed by 0.21 eV on average and by at most 0.74, nearly always binding too strongly. Other functionals' values weren't checked against measurements. Levels in wide-gap oxides and nitrides are probably less sure, since they move with the share of exact exchange. The large cell moved about 95% of r²SCAN's levels and bindings by 0.09 eV or less, though it tends to move a layered host's further. Searching 61 defects again, with three times the random moves, found a lower state in HSE06 for 5 of them, by 0.2 to 0.5 eV, and at 7 of 183 stable charges.", "definitions": "The two parts are nearest neighbours of their kinds of site, and an interstitial lies beside its partner or on an atom beside it. A binding energy is the separate parts' energy less the pair's, so it's positive where they attract. At a fixed charge the parts share it in the cheapest way that their counted states allow, which may leave a hole (h⁺) or an electron (e⁻) to the crystal. At a given Fermi level each has its own stable charge, and electrons come and go at that level. A neutral defect is the lowest of its neutral state and its charged ones with their carriers given to the crystal, at the band's edge or self-trapped. Each charge has the lowest sites, shape and spin that were found for it, so a level may join states on unlike sites. Levels are thermodynamic. Stable charges, structures and unlabelled values are HSE06's. A level at or just beyond an edge is of a localised state, and may lie inside the real gap, above all where HSE06's is too narrow. Another functional's values are for the same charges, from its own valence band, and may lie outside its own gap. They're left out where no such state was obtained in it, or its lowest isn't counted. A state isn't counted if a carrier has over 30% of its weight spread on the far half of the atoms, so shallow, hydrogen-like levels are missing, and such a donor or acceptor shows as charged across the gap. Nor is one in which the host breaks down at an extreme charge, by joining its anions with more holes than the parts bring or by further atoms leaving their sites, though most that have a milder charge's shape do count, as do most pairs with v_O at +2. Such states weren't searched in full. A state's energy is its cell's less the perfect cell's, with its electrons exchanged at the valence band's top and no reservoir for its atoms. Its nearest atoms are in Å from its middle. An atom's moment is the spin in its share of the cell, which can be a neighbour's dangling bond's. A small v is a vacancy.", "notes_with_values_in_HSE06_unless_they_name_another_method": ["At charges of +5 and above the search is much less sure in this polar host. In HSE06, like defects in polar HfO₂ and Hf₀.₅Zr₀.₅O₂ differed there by up to 2 eV.", "Some of these results are doubtful; see the notes after them."], "band_gap_eV": {"HSE06": 6.08, "PBE0": 6.85, "r2SCAN": 4.94}, "binding_energies": {"at_fixed_charge": [{"reaction": "Al_Hf(0) + La_Hf(+1) → Al_Hf–La_Hf(+1)", "doubt": "Undecided, since in HSE06 it would move by -0.6 eV with the rearranged states that aren't counted.", "binding_eV": {"HSE06": 1.44, "PBE0": 1.44, "r2SCAN": 0.99, "r2SCAN_in_the_large_cell": 1.0}}, {"reaction": "Al_Hf(0) + La_Hf(0) → Al_Hf–La_Hf(0)", "doubt": "Undecided, since in HSE06 it would move by -0.8 eV with the rearranged states that aren't counted.", "binding_eV": {"HSE06": 1.61, "PBE0": 1.63, "r2SCAN": 1.24, "r2SCAN_in_the_large_cell": 1.25}}, {"reaction": "Al_Hf(-1) + La_Hf(-1) → Al_Hf–La_Hf(-2)", "binding_eV": {"HSE06": 0.2, "PBE0": 0.21, "r2SCAN": 0.22, "r2SCAN_in_the_large_cell": 0.22}}], "by_fermi_level_in_HSE06": [{"fermi_level": "the host's own trapped hole's", "reaction": "Al_Hf(+1) + La_Hf(+2) + 2 e⁻ → Al_Hf–La_Hf(+1)", "doubt": "Undecided, since in HSE06 it would move by -0.5 eV with the rearranged states that aren't counted.", "binding_eV": {"HSE06": 1.18}}, {"fermi_level": "mid-gap", "reaction": "Al_Hf(-1) + La_Hf(-1) → Al_Hf–La_Hf(-2)", "binding_eV": {"HSE06": 0.2}}, {"fermi_level": "the conduction band's bottom", "reaction": "Al_Hf(-1) + La_Hf(-1) → Al_Hf–La_Hf(-2)", "binding_eV": {"HSE06": 0.2}}], "between_neutral_defects_in_HSE06": {"binding_eV": {"HSE06": 1.61}, "with_their_carriers_in_the_crystal": []}}, "stable_charges_in_HSE06": [1, 0, -2], "charge_transition_levels": [{"transition": "(+1/0)", "above_valence_band_eV": {"HSE06": 0.41, "PBE0": 0.78, "r2SCAN": -0.25, "r2SCAN_in_the_large_cell": -0.24}, "below_conduction_band_in_HSE06_eV": 5.68}, {"transition": "(0/-2)", "above_valence_band_eV": {"HSE06": 1.59, "PBE0": 1.98, "r2SCAN": 0.76, "r2SCAN_in_the_large_cell": 0.76}, "below_conduction_band_in_HSE06_eV": 4.5}], "levels_of_metastable_charges_between": [{"transition": "(0/-1)", "above_valence_band_eV": {"HSE06": 1.86, "r2SCAN": 0.85}, "below_conduction_band_in_HSE06_eV": 4.23}, {"transition": "(-1/-2)", "above_valence_band_eV": {"HSE06": 1.32, "r2SCAN": 0.66}, "below_conduction_band_in_HSE06_eV": 4.77}], "parts_alone": {"Al_Hf": {"stable_charges_in_HSE06": [1, 0, -1], "charge_transition_levels": [{"transition": "(+1/0)", "above_valence_band_eV": {"HSE06": 0.48, "PBE0": 0.86, "r2SCAN": -0.15, "r2SCAN_in_the_large_cell": -0.13}, "below_conduction_band_in_HSE06_eV": 5.61}, {"transition": "(0/-1)", "above_valence_band_eV": {"HSE06": 1.01, "PBE0": 1.4, "r2SCAN": 0.35, "r2SCAN_in_the_large_cell": 0.34}, "below_conduction_band_in_HSE06_eV": 5.07}]}, "La_Hf": {"stable_charges_in_HSE06": [2, 1, 0, -1], "charge_transition_levels": [{"transition": "(+2/+1)", "above_valence_band_eV": {"HSE06": 0.38, "PBE0": 0.76, "r2SCAN": -0.21, "r2SCAN_in_the_large_cell": -0.18}, "below_conduction_band_in_HSE06_eV": 5.7}, {"transition": "(+1/0)", "above_valence_band_eV": {"HSE06": 0.59, "PBE0": 0.97, "r2SCAN": 0.0, "r2SCAN_in_the_large_cell": 0.01}, "below_conduction_band_in_HSE06_eV": 5.5}, {"transition": "(0/-1)", "above_valence_band_eV": {"HSE06": 0.75, "PBE0": 1.13, "r2SCAN": 0.15, "r2SCAN_in_the_large_cell": 0.16}, "below_conduction_band_in_HSE06_eV": 5.34}]}}, "states": [{"method": "HSE06", "charge": 1, "stable_for_fermi_levels_eV": [0.0, 0.41], "net_spin_μB": 1, "structure": "One Al lies 0.45 Å from a 7-fold site of Hf, with 6 O at 1.83 to 2.16 Å. One La lies on a 7-fold site of Hf, with 8 O at 2.27 to 3.06 Å. Those two atoms are 3.99 Å apart. Of the host's other atoms, these have drawn together: O–O from 2.72 to 1.47 Å. Its largest moments, in μB, are 0.52 on O and 0.40 on O.", "energy_eV": {"HSE06": 24658.332}, "of_which_Kumagai_Oba_correction_eV": -0.148, "nearest_atoms": ["Al 1.44 -1.37 0.16", "La -1.44 1.37 -0.16", "O -0.03 -2.12 0.95", "O 2.52 -2.53 1.11", "O 1.25 0.14 -0.95", "O 1.82 -0.22 1.63", "O 2.22 -2.41 -1.35", "O 2.71 0.01 -0.92", "O -2.85 2.60 1.13", "O -2.28 -0.60 -0.97", "O -0.75 0.47 1.87", "O -0.18 2.85 -1.50", "O -0.09 2.88 1.13", "O -3.04 2.59 -1.51", "O -0.49 -2.30 -1.62", "O -3.37 -0.08 1.52", "O -3.02 -2.50 -1.40"], "next_state_found": {"method": "HSE06", "higher_by_eV": {"HSE06": 0.24}, "net_spin_μB": 1, "structure": "One Al lies on a 7-fold site of Hf, with 6 O at 1.87 to 2.08 Å. One La lies on a 7-fold site of Hf, with 8 O at 2.19 to 2.81 Å. Those two atoms are 3.89 Å apart. Of the host's other atoms, these have drawn together: O–O from 2.72 to 1.45 Å. Of the host's other atoms, these have drawn apart: Hf–O from 2.14 to 2.95 Å. Its largest moments, in μB, are 0.62 on O and 0.35 on O."}}, {"method": "HSE06", "charge": 0, "stable_for_fermi_levels_eV": [0.41, 1.59], "net_spin_μB": 0, "structure": "One O lies between the sites, with 1 O at 1.44 Å, 1 Al at 1.89 Å, 1 Hf at 2.24 Å and 1 La at 2.88 Å. One Al lies 0.55 Å from a 7-fold site of Hf, with 5 O at 1.78 to 2.33 Å. One La lies 0.31 Å from a 7-fold site of Hf, with 8 O at 2.29 to 2.88 Å. A 3-fold site of O is empty, 1.18 Å from the O, 2.47 Å from the Al and 1.75 Å from the La.", "energy_eV": {"HSE06": 24658.74}, "of_which_Kumagai_Oba_correction_eV": 0, "nearest_atoms": ["O -0.09 -0.94 -0.49", "Al -1.62 -0.65 0.59", "La 1.20 1.52 0.31", "O -0.06 -2.30 -0.93", "O -2.06 0.80 -0.35", "O -2.60 -1.83 1.54", "O -0.64 0.14 1.93", "Hf 1.09 -1.01 -2.39", "O -0.11 2.85 1.63", "O 3.20 0.67 -0.49", "O -2.81 -1.91 -0.97", "O 1.98 0.68 2.34", "O -0.30 2.84 -1.03", "O 2.50 3.18 -1.01", "O 2.61 3.11 1.60", "O 0.03 -2.41 1.67", "O -3.28 0.74 2.09", "O -0.67 0.08 -2.96", "O 2.42 -1.89 -0.98", "O 1.88 0.77 -2.87", "Hf 1.43 -3.28 0.39"], "next_state_found": {"method": "HSE06", "higher_by_eV": {"HSE06": 0.21}, "net_spin_μB": 0, "structure": "One Al lies 0.45 Å from a 7-fold site of Hf, with 6 O at 1.83 to 2.17 Å. One La lies on a 7-fold site of Hf, with 8 O at 2.19 to 3.06 Å. Those two atoms are 3.99 Å apart. Of the host's other atoms, these have drawn together: O–O from 2.72 to 1.47 Å."}}, {"method": "HSE06", "charge": -1, "stable_for_fermi_levels_eV": null, "net_spin_μB": 1, "structure": "One Al lies 0.40 Å from a 7-fold site of Hf, with 5 O at 1.83 to 2.28 Å. One La lies on a 7-fold site of Hf, with 8 O at 2.30 to 2.91 Å. Those two atoms are 3.44 Å apart. Its largest moments, in μB, are 0.50 on O and 0.45 on O.", "energy_eV": {"HSE06": 24660.6}, "of_which_Kumagai_Oba_correction_eV": 0.29}, {"method": "HSE06", "charge": -2, "stable_for_fermi_levels_eV": [1.59, 6.08], "net_spin_μB": 0, "structure": "One Al lies 0.38 Å from a 7-fold site of Hf, with 5 O at 1.83 to 2.14 Å. One La lies on a 7-fold site of Hf, with 8 O at 2.30 to 2.96 Å. Those two atoms are 3.40 Å apart.", "energy_eV": {"HSE06": 24661.917}, "of_which_Kumagai_Oba_correction_eV": 0.727, "nearest_atoms": ["Al -1.24 -1.15 0.15", "La 1.24 1.15 -0.15", "O -0.64 -0.27 1.64", "O 0.23 -0.77 -0.90", "O -2.09 0.28 -0.75", "O -2.57 -2.21 1.02", "O -0.06 -2.68 1.05", "O -0.12 2.43 1.20", "O 3.27 0.26 -0.92", "O 1.98 0.28 1.94", "O -0.31 2.43 -1.49", "O 2.53 2.77 -1.48", "O 2.66 2.72 1.19", "O -2.85 -2.45 -1.52", "O 0.03 -3.12 -1.62"], "next_state_found": {"method": "HSE06", "higher_by_eV": {"HSE06": 0.05}, "net_spin_μB": 0, "structure": "One Al lies 0.48 Å from a 7-fold site of Hf, with 5 O at 1.81 to 2.00 Å. One La lies on a 7-fold site of Hf, with 8 O at 2.20 to 2.93 Å. Those two atoms are 3.63 Å apart."}}], "search": {"charges_tried": [-8, -7, -6, -5, -4, -3, -2, -1, 0, 1, 2], "r2SCAN_relaxations_in_the_small_cell": 787, "r2SCAN_relaxations_in_the_main_cell": 101, "HSE06_relaxations": 67}, "host_crystal": {"lattice": "relaxed in r²SCAN", "primitive_cell_Å": ["0.0000 5.0304 0.0000", "0.0000 0.0000 5.0591", "5.2463 0.0000 0.0000"], "atoms_Å": ["Hf 0.1704 1.1720 0.0018", "Hf 5.0759 3.8585 2.5313", "Hf 2.4527 1.1720 2.5313", "Hf 2.7936 3.8585 0.0018", "O 0.6975 2.1630 1.8247", "O 4.5489 2.8675 4.3542", "O 1.9257 2.1630 4.3542", "O 3.3206 2.8675 1.8247", "O 1.2181 4.8348 3.7957", "O 4.0283 0.1956 1.2662", "O 1.4051 4.8348 1.2662", "O 3.8412 0.1956 3.7957"], "static_permittivity_in_r2SCAN_xx_yy_zz": [19.2, 23.7, 22.0], "supercells": {"small": {"atoms": 96, "nearest_image_Å": 10.5}, "main": {"atoms": 144, "nearest_image_Å": 12.4, "matrix": [[-2, 1, -1], [1, -2, -1], [-1, -2, 1]], "k_point": [0.188, 0.187, -0.25]}, "large": {"atoms": 312, "nearest_image_Å": 16}}}, "notes_on_the_results": {"notes_with_values_in_HSE06_unless_they_name_another_method": ["In HSE06 this host's cell holds several electrons about 0.5 eV under the conduction band even around isovalent Zr, so a level within 0.7 eV of that band may be partly the host's own.", "Al_Hf–La_Hf(+1) has more bonds between the host's anions than at -2, so its further holes may be held by the rearranged host as much as by the defect.", "Al_Hf–La_Hf(0) has more of the host's atoms off their sites than at -2, so its further carriers may be held by the rearranged host as much as by the defect.", "As the cell gives it, Al_Hf–La_Hf would also take the charge -3 and -4 within 0.7 eV of the conduction band. That isn't counted, as those electrons may be the host's own, and so may those of any level as near to that band.", "Al_Hf–La_Hf(-7) has a state in which atoms of the host have left their sites to take the further electrons, which isn't counted. It would lie under the more positive charges for a Fermi level above 6.04 eV.", "Al_Hf–La_Hf(-4) has a state in which atoms of the host have left their sites to take the further electrons, which isn't counted. It would lie under the more positive charges for a Fermi level above 5.68 eV.", "Al_Hf–La_Hf(+1) has a state in which atoms of the host have joined or left their sites to take the further holes, which isn't counted. It would lie under the less positive charges for a Fermi level below 0.84 eV. The state that is given lies 0.44 eV above it.", "Al_Hf–La_Hf(+2) has a state in which atoms of the host have joined or left their sites to take the further holes, which isn't counted. It would lie under the less positive charges for a Fermi level below 1.14 eV.", "As the cell gives it, Al_Hf would also take the charge -3, -5 and -6 within 0.7 eV of the conduction band. That isn't counted, as those electrons may be the host's own, and so may those of any level as near to that band.", "Al_Hf(+1) has a state in which atoms of the host have joined or left their sites to take the further holes, which isn't counted. It would lie under the less positive charges for a Fermi level below 1.29 eV. The state that is given lies 1.09 eV above it.", "Al_Hf(+2) has a state in which atoms of the host have joined or left their sites to take the further holes, which isn't counted. It would lie under the less positive charges for a Fermi level below 1.13 eV.", "La_Hf(+2) has another spin within 0.1 eV, so its spin is undecided.", "As the cell gives it, La_Hf would also take the charge -3, -5 and -7 within 0.7 eV of the conduction band. That isn't counted, as those electrons may be the host's own, and so may those of any level as near to that band.", "La_Hf(-3) has a state in which atoms of the host have left their sites to take the further electrons, which isn't counted. It would lie under the more positive charges for a Fermi level above 5.87 eV.", "La_Hf(+1) has a state in which atoms of the host have joined or left their sites to take the further holes, which isn't counted. It would lie under the less positive charges for a Fermi level below 0.90 eV. The state that is given lies 0.47 eV above it.", "La_Hf(+2) has a state in which atoms of the host have joined or left their sites to take the further holes, which isn't counted. It would lie under the less positive charges for a Fermi level below 0.72 eV. The state that is given lies 0.47 eV above it.", "In HSE06 the host traps a hole by itself, 0.30 eV from the band's edge, so a further one that a defect holds no more than 0.05 eV deeper isn't counted."]}, "run_times": ["search of many r²SCAN relaxations, four at a time, in the small cell, 13 runs (96 atoms): 1,758 to 7,786 s each on 16 vCPUs (AMD EPYC).", "r²SCAN relaxation, in the main cell, 102 runs: 72 to 1,040 s each on 8 vCPUs (AMD EPYC, Intel Xeon).", "HSE06 band edges, in the primitive cell (12 atoms): 27 s on 32 vCPUs (AMD EPYC).", "r²SCAN band edges, in the primitive cell, 2 runs (12 atoms): 8 to 29 s each on 32 vCPUs (AMD EPYC).", "HSE06 relaxation, in the main cell, 68 runs: 7 to 43 s each on one H100.", "HSE06 relaxation, in the main cell, which ended unfinished: 43 s on one H100.", "r²SCAN relaxation, in the large cell, 7 runs: 5 to 17 s each on one H100.", "PBE0 relaxation, in the main cell, 7 runs: 6 to 11 s each on one H100.", "PBE0 band edges, in the primitive cell (12 atoms): 25 s on 32 vCPUs (AMD EPYC)."]}